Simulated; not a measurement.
{"formula": "BaMg9Ag3", "space_group": "C2/m", "property": "optical response and colour of a metal", "method": {"name": "r²SCAN", "program": "dft", "known_error": "In our tests on 21 metals, its reflectance near 633 nm missed the measured one by 4 percentage points in the median, but by 19 to 28 in copper, TiN and AuAl₂, and in an earlier test by 38 in VN."}, "notes": ["The spectrum is that of independent particles, without local fields or spin–orbit coupling. The free electrons' damping isn't calculated, but taken as 0.1 eV. The transitions between bands are smeared by 0.1 eV, and their lifetimes, which would smooth peaks and dips, are left out.", "A reflectance is a flat surface's at normal incidence, and the colour is that of its mirror reflection in daylight. They and ε are means over polarisations. The film is free-standing and has that mean ε, and the sunlight is AM1.5G. The sphere is far smaller than the wavelength, and a value for a range is a mean over photon energy.", "r²SCAN puts the filled d bands of Ag too high, so any transitions from them begin too low, in a true metal by some tenths of an eV.", "The lowest plasmon is taken as the first energy at which ε₁ rises through zero with an ε₂ under 2, or under 5 if that zero is sharp. The strongest peak of energy loss can lie far higher. Over 8 eV ε₁ often grazes zero, so the plasmon can be many eV wide, and another zero could have counted. Its energy hasn't been tested against measurement."], "structure": {"cell": {"a": 5.665, "b": 14.736, "c": 7.511, "beta": 108.43}, "sites": [["Ba", "2a", 0, 0, 0], ["Mg", "2c", 0, 0, 0.5], ["Mg", "8j", 0.0935, 0.3861, 0.2217], ["Mg", "8j", 0.1527, 0.181, 0.3433], ["Ag", "2d", 0, 0.5, 0.5], ["Ag", "4e", 0.25, 0.25, 0]], "relaxed_in": "r²SCAN", "starting_structure": "a calculated one from the Alexandria database"}, "values": {"unscreened_plasma_energy_of_free_electrons_eV": 4.39, "least_unscreened_plasma_energy_over_polarisations_eV": 4.08, "polarisation_of_plasmon_and_onset": "in the direction in which the crystal conducts best", "lowest_plasmon_eV": 9.49, "interband_onset_eV": null, "reflectance_percent": {"450 nm": 73, "550 nm": 75, "633 nm": 75, "650 nm": 75}, "permittivity_at_633_nm": {"ε1": -17, "ε2": 15}, "interband_ε2": {"0.5 eV": 133, "0.75 eV": 68, "1 eV": 41, "1.25 eV": 28, "1.5 eV": 21, "2 eV": 15, "3 eV": 6.1, "5 eV": 1.8}, "plasmonic_quality_−ε1/ε2_at_633_nm": 1.1, "colour_CIELAB": {"L*": 89, "a*": -1, "b*": 1, "C*": 1}, "sunlight_absorbed_by_an_opaque_piece_percent": 22, "daylight_through_a_10_nm_film_percent": 27, "width_of_hyperbolic_range_eV": 0.0, "absorption_of_a_small_sphere_in_water_um2_per_um3": {"400 to 700 nm": 16, "700 to 1350 nm": 3.2}, "mean_interband_ε2_from_800_to_2500_nm": 51}, "ground_state": {"method": "r²SCAN", "program": "dft", "energy_above_hull_meV_per_atom": 31, "magnetic_order": "none"}, "notes_on_the_results": {"notes": ["The free electrons' plasma energy is 4.39 eV (4.8 perpendicular to the bc plane, 4.3 along c and 4.1 along b). The plasmon is given for light polarised in the direction in which the crystal conducts best. With the transitions between bands, the lowest plasmon lies at 9.49 eV, where that polarisation's ε₁ rises through zero and ε₂, with the free electrons' part, is 0.60.", "For light polarised in the direction in which the crystal conducts best, the ε₂ of the transitions between bands is already over 1 at 0.3 eV, the lowest energy that is looked at, so no onset is given. A clear window, in which it stays under 1 just above the plasmon, is looked for only where the plasmon lies under 5 eV.", "At 633 nm, by axis, ε is −21 + 12i at 29° from c, −16 + 18i along b and −13 + 16i at 47° from a. Depending on the polarisation, the reflectance runs from 70 to 81%, a contrast of 11 points.", "Between 0.5 and 5 eV, a small sphere of it in water absorbs with its most prominent peak at 4.84 eV, where its cross-section for each volume is 263 μm² per μm³ and ε is −3.2 + 1.7i. The sphere's plasmon needs ε₁ near −3.5 and a small ε₂."]}, "run_times": {"this_property": ["r²SCAN single point with independent-particle optics (13 atoms, 240 k-points, 170 bands, k·p interpolation between the k-points): 87 s on 16 vCPUs (AMD EPYC)."]}}